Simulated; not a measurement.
{"formula": "CoGa", "space_group": "Pm-3m", "property": "relaxed structure and formation energy", "method": {"name": "r²SCAN", "program": "dft", "known_error": "On magnetic metals in our tests, it missed measured formation enthalpies by 0.08 eV per atom and volumes by 2% on average."}, "notes": ["A learned potential took the relaxation's first steps, and DFT finished it. No distortion of lower symmetry was looked for, except any that an order of spins or orbitals brings, so the crystal may be unstable against one.", "The hull is built from a list of measured and predicted phases of these elements, in the same method. Most of those were relaxed by a learned potential and then loosely by DFT, which in a few left the potential's cell as it was.", "In our tests the cohesive energies of 22 transition metals missed by 0.4 eV per atom on average, and a compound carries its elements' errors in proportion.", "The states at the Fermi level are averaged over about 0.1 eV.", "The formation energy is relative to ferromagnetic fcc Co (lower in r²SCAN than its usual form) and α-Ga.", "r²SCAN puts the magnetic metals Cr, Fe and Co too low in energy beside many of their compounds, so one that has been made can seem unstable, most of all where that element is among its competing phases. In our tests, the formation energies of CoSb, Co₂P, Zr₂Co, HfCo₂, FeGe, FeSi and Cr₃Si lay about 0.1 to 0.2 eV per atom above measured ones, but those of Pt's alloys with Cr or Fe (CrPt₃, FePt, FePt₃ and Fe₃Pt) lay about as far below.", "r²SCAN can give a metal moments that are too large, or that the real one lacks, and can choose the wrong order."], "caution": "Some of these results are doubtful; see the notes after them.", "structure": {"cell": {"a": 2.856}, "sites": [["Co", "1a", 0, 0, 0], ["Ga", "1b", 0.5, 0.5, 0.5]], "relaxed_in": "r²SCAN", "before_relaxation": {"source": "a measured one from the Crystallography Open Database", "space_group": "Pm-3m", "cell": {"a": 2.878}, "sites": [["Co", "1a", 0, 0, 0], ["Ga", "1b", 0.5, 0.5, 0.5]]}}, "values": {"formation_energy_eV_per_atom": -0.189, "energy_above_hull_meV_per_atom": 0, "cohesive_energy_eV_per_atom": 3.97, "band_gap_eV": 0.0, "states_at_fermi_level_per_eV_per_atom": 0.31, "unenhanced_sommerfeld_coefficient_mJ_per_K2_per_mol_of_atoms": 0.74, "density_g_per_cm3": 9.17, "volume_Å3_per_atom": 11.65, "magnetic_order": "antiferromagnetic", "kind_of_order_is_decided_in_this_method": true, "net_moment_μB_per_formula_unit": 0.0, "dimensions_of_bonding": 3, "is_polar": false, "nearest_neighbours_Å": {"Co–Ga": 2.47}, "neighbours": {"Co": "8 Ga at 2.47 Å and 6 Co at 2.86 Å", "Ga": "8 Co at 2.47 Å and 6 Ga at 2.86 Å"}, "lowest_mixture_of_other_formulas": [{"formula": "Co9Ga10", "space_group": "P2/m", "share_of_atoms": 0.826, "formation_energy_eV_per_atom": -0.183, "structure_is_from": "our own calculations"}, {"formula": "Co5Ga3", "space_group": "Cmmm", "share_of_atoms": 0.174, "formation_energy_eV_per_atom": -0.137, "structure_is_by_analogy": true}], "energy_above_that_mixture_meV_per_atom": -13}, "measured": ["Measured at an unlisted temperature: a = 2.878 Å (Monatshefte für Chemie 123, 509, 1992; COD 1540151). The relaxed volume is 2.3% smaller.", "Measured: formation enthalpy -71 kJ/mol (B2).", "Measured: formation enthalpy -71 kJ/mol, or -0.37 eV/atom (B2).", "Measured: volume 11.98 Å³/atom (diffraction).", "Measured: volume 11.92 Å³/atom (diffraction)."], "notes_on_the_results": {"notes": ["Learned potentials relaxed some other structures of this formula and put them higher, and DFT didn't calculate them. The nearest is in space group R-3m, and is estimated to lie about 80 meV per atom higher.", "The relaxed crystal is itself among the listed phases, one from the Materials Project, and the Materials Project or the COD lists a sample in its space group.", "In its magnetic order, a distortion strains the crystal by up to 1.9%, which is averaged out in the structure that is given."]}, "run_times": {"relaxation_and_ground_state": ["r²SCAN single point, 10 runs: from 2 s (2 atoms, 2,916 k-points, light settings) to 39 s (8 atoms, 864 k-points, spin-polarised, light settings) on 4 vCPUs (Intel Xeon), summing to 2.2 min.", "r²SCAN relaxation, 4 runs (spin-polarised): from 27 s (2 atoms, 3,456 k-points, 5 steps) to 56 s (4 atoms, 810 k-points, 5 steps) on 4 vCPUs (Intel Xeon), summing to 2.9 min.", "r²SCAN relaxation, 2 runs (4 atoms, spin-polarised, 4 steps): 24 s (4,320 k-points) and 1.8 min (4,536 k-points) on 16 vCPUs (Intel Xeon).", "r²SCAN single point with band energies (4 atoms, 4,536 k-points, bands at 369 k-points, spin-polarised): 22 s on 16 vCPUs (Intel Xeon).", "Together these used 62 vCPU-minutes."]}}